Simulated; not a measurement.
{"formula": "Sr2ZnGa3Al4", "space_group": "P-4m2", "property": "optical response and colour of a metal", "method": {"name": "r²SCAN", "program": "dft", "known_error": "In our tests on 21 metals, its reflectance near 633 nm missed the measured one by 4 percentage points in the median, but by 19 to 28 in copper, TiN and AuAl₂, and in an earlier test by 38 in VN."}, "notes": ["The spectrum is that of independent particles, without local fields or spin–orbit coupling. The free electrons' damping isn't calculated, but taken as 0.1 eV. The transitions between bands are smeared by 0.1 eV, and their lifetimes, which would smooth peaks and dips, are left out.", "A reflectance is a flat surface's at normal incidence, and the colour is that of its mirror reflection in daylight. They and ε are means over polarisations. The film is free-standing and has that mean ε, and the sunlight is AM1.5G. The sphere is far smaller than the wavelength, and a value for a range is a mean over photon energy.", "The lowest plasmon is taken as the first energy at which ε₁ rises through zero with an ε₂ under 2, or under 5 if that zero is sharp. The strongest peak of energy loss can lie far higher. Over 8 eV ε₁ often grazes zero, so the plasmon can be many eV wide, and another zero could have counted. Its energy hasn't been tested against measurement."], "structure": {"cell": {"a": 4.365, "c": 10.999}, "sites": [["Sr", "2g", 0, 0.5, 0.2465], ["Zn", "1a", 0, 0, 0], ["Ga", "1b", 0.5, 0.5, 0], ["Ga", "2g", 0, 0.5, 0.6366], ["Al", "1c", 0.5, 0.5, 0.5], ["Al", "1d", 0, 0, 0.5], ["Al", "2g", 0, 0.5, 0.8702]], "relaxed_in": "r²SCAN", "starting_structure": "a calculated one from the Alexandria database"}, "values": {"unscreened_plasma_energy_of_free_electrons_eV": 4.12, "least_unscreened_plasma_energy_over_polarisations_eV": 1.66, "polarisation_of_plasmon_and_onset": "across c", "lowest_plasmon_eV": 12.96, "interband_onset_eV": null, "reflectance_percent": {"450 nm": 61, "550 nm": 57, "633 nm": 55, "650 nm": 55}, "permittivity_at_633_nm": {"ε1": 8.9, "ε2": 28}, "interband_ε2": {"0.5 eV": 42, "0.75 eV": 29, "1 eV": 19, "1.25 eV": 19, "1.5 eV": 20, "2 eV": 28, "3 eV": 23, "5 eV": 4.6}, "colour_CIELAB": {"L*": 80, "a*": 0, "b*": -3, "C*": 4}, "sunlight_absorbed_by_an_opaque_piece_percent": 42, "daylight_through_a_10_nm_film_percent": 15, "width_of_hyperbolic_range_eV": 0.18, "absorption_of_a_small_sphere_in_water_um2_per_um3": {"400 to 700 nm": 9.2, "700 to 1350 nm": 5.5}, "mean_interband_ε2_from_800_to_2500_nm": 24}, "ground_state": {"method": "r²SCAN", "program": "dft", "energy_above_hull_meV_per_atom": 31, "magnetic_order": "none"}, "notes_on_the_results": {"notes": ["The free electrons' plasma energy is 4.12 eV (4.9 across c and 1.7 along c). The plasmon is given for light polarised across c, where the crystal conducts best. That polarisation's ε₁ first rises through zero at 1.34 eV, but with an ε₂ of 16 that is too damped to count as a plasmon. The lowest zero that is sharp, or has little loss, is the plasmon at 12.96 eV.", "Up to 8 eV, the mean ε₂ of the transitions between bands has a local peak of 28 at 2.3 eV. For light polarised across c, the ε₂ of the transitions between bands is already over 1 at 0.3 eV, the lowest energy that is looked at, so no onset is given. A clear window, in which it stays under 1 just above the plasmon, is looked for only where the plasmon lies under 5 eV.", "At 633 nm, depending on the polarisation, it reflects 54% across c and 57% along c, a contrast of 3 points.", "Between 0.5 and 5 eV, a small sphere of it in water absorbs with its most prominent peak at 1.34 eV, where its cross-section for each volume is 6.7 μm² per μm³ and ε is −0.06 + 16i for the polarisation that absorbs most. By 5 eV that cross-section has risen further, to 86. The sphere's plasmon needs ε₁ near −3.5 and a small ε₂.", "From 0.38 eV to 0.56 eV the crystal is hyperbolic: ε₁ is negative for one polarisation and positive for another, and in both larger in size than ε₂. The loss matters least at 0.48 eV, where ε is −94 + 71i across c and 36 + 29i along c. Its lower end is set by the positive ε₁, and just beyond it ε is 27 + 27i along c. Its upper end is set by the positive ε₁, and just beyond it ε is 36 + 36i along c."]}, "run_times": {"this_property": ["r²SCAN single point with independent-particle optics (10 atoms, 294 k-points, 147-point k-mesh for the optics, 112 bands, k·p interpolation between the k-points): 74 s on 4 vCPUs (AMD EPYC)."]}}